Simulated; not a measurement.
{"formula": "La3YSc4O12", "space_group": "Pm", "property": "elastic stiffness", "method": {"name": "r²SCAN, from the stresses under strains of about 1% with the atoms relaxed, at 0 K", "program": "dft", "known_error": "In our tests of r²SCAN on semiconductors and insulators without moments, the bulk modulus was typically 6% from the measured one (167 crystals), and the shear modulus 4%, mostly too high (57)."}, "notes": ["The constants are the independent ones, in Voigt's notation, with x along a and y in the plane of a and b.", "The first three moduli are a polycrystal's, as Hill's means of Reuss's and Voigt's bounds, and they give the sound speeds and the Debye temperature. The hydrostatic bulk modulus is a single crystal's, in the limit of zero pressure. The minimum conductivity is Cahill's estimate of what vibrations alone would carry in the same solid fully disordered, at high temperature, and isn't the crystal's.", "An elastically stable crystal can still have unstable vibrations.", "The remaining notes are on the crystal's structure and ground state.", "The gap in r²SCAN is typically 20 to 30% too narrow, by our tests."], "structure": {"cell": {"a": 5.615, "b": 8.053, "c": 5.783, "beta": 90.09}, "sites": [["La", "1a", 0, 0, 0], ["La", "1a", 0.4758, 0, 0.4926], ["La", "1b", 0.4996, 0.5, 0.5888], ["Y", "1b", 0.9705, 0.5, 0.101], ["Sc", "2c", 0.4875, 0.2546, 0.0416], ["Sc", "2c", 0.9912, 0.2534, 0.5444], ["O", "1a", 0.5857, 0, 0.07], ["O", "1a", 0.8922, 0, 0.5778], ["O", "1b", 0.0897, 0.5, 0.4876], ["O", "1b", 0.3607, 0.5, 0.008], ["O", "2c", 0.1942, 0.1965, 0.2468], ["O", "2c", 0.2945, 0.2012, 0.7395], ["O", "2c", 0.6984, 0.308, 0.3333], ["O", "2c", 0.7962, 0.3144, 0.8484]], "relaxed_in": "r²SCAN", "starting_structure": "a calculated one from the Materials Project"}, "values": {"bulk_modulus_GPa": 170, "shear_modulus_GPa": 85.7, "young_modulus_GPa": 220, "poisson_ratio": 0.28, "elastically_stable": true, "elastic_constants_GPa": {"C11": 293, "C12": 115, "C13": 125, "C22": 261, "C23": 110, "C33": 277, "C44": 99.6, "C55": 83.2, "C66": 87.1, "C15": 6.7, "C25": -0.9, "C35": 1.3, "C46": -3.5}, "density_g_per_cm3": 5.57, "hydrostatic_bulk_modulus_GPa": 169, "bulk_modulus_bounds_GPa": [169, 170], "shear_modulus_bounds_GPa": [85.3, 86.1], "universal_anisotropy_index": 0.05, "bulk_over_shear_modulus": 1.98, "young_moduli_along_x_y_z_GPa": [217, 200, 207], "linear_compressibilities_along_x_y_z_per_TPa": [1.7, 2.27, 1.94], "longitudinal_sound_speed_km_per_s": 7.14, "transverse_sound_speed_km_per_s": 3.92, "mean_sound_speed_km_per_s": 4.37, "debye_temperature_K": 553, "minimum_lattice_thermal_conductivity_W_per_m_K": 1.5}, "ground_state": {"method": "r²SCAN", "program": "dft", "energy_above_hull_meV_per_atom": 13, "magnetic_order": "none"}, "run_times": {"this_property": ["r²SCAN relaxation in a fixed cell for the elastic constants, 9 runs (20 atoms, 72 k-points): from 17 s (3 steps) to 38 s (5 steps) on 16 vCPUs (AMD EPYC), summing to 3.8 min."]}}